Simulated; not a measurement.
{"formula": "Bi3InTe6", "space_group": "R3m", "property": "spin–orbit splittings at the band edges", "method": {"name": "r²SCAN with spin–orbit coupling", "program": "dft", "known_error": "In our tests on 11 semiconductors with no atom heavier than tellurium, r²SCAN's split-off energies were typically 5% under the measured ones (in Carrier and Wei, arXiv:cond-mat/0403409), while its gaps are usually too narrow, and its spin splittings have had only one test against measurement (Sakano et al., arXiv:1205.3005)."}, "notes": ["The bands, and so the gap, were made self-consistent with spin–orbit coupling, with no atom moved.", "The remaining notes are on the crystal's structure and ground state.", "Without spin–orbit coupling, the gap in r²SCAN+rVV10 of a compound of Pb, Bi or Po can be far wider than the real one, as it is in PbTe and Bi₂Te₃.", "With spin–orbit coupling a gap in r²SCAN+rVV10 is usually too narrow, so it needn't be nearer the real one than the gap without."], "values": {"r²SCAN_gap_without_the_coupling_eV": 0.29, "r²SCAN_gap_with_the_coupling_eV": 0.0}, "structure": {"cell": {"a": 4.355, "c": 62.169}, "sites": [["Bi", "3a", 0, 0, 0], ["Bi", "3a", 0, 0, 0.1032], ["Bi", "3a", 0, 0, 0.5028], ["In", "3a", 0, 0, 0.6027], ["Te", "3a", 0, 0, 0.1972], ["Te", "3a", 0, 0, 0.3001], ["Te", "3a", 0, 0, 0.4086], ["Te", "3a", 0, 0, 0.6944], ["Te", "3a", 0, 0, 0.8028], ["Te", "3a", 0, 0, 0.9127]], "relaxed_in": "r²SCAN+rVV10", "starting_structure": "a calculated one, made by putting other elements into a structure from the Materials Project or the Crystallography Open Database and relaxing it with the learned potential PET-OMat"}, "ground_state": {"method": "r²SCAN+rVV10", "program": "dft", "energy_above_hull_meV_per_atom": 11, "magnetic_order": "none"}, "notes_on_the_results": {"notes": ["With the coupling any gap is under 0.05 eV in this functional, so there are no band edges to tell of."]}, "run_times": {"this_property": ["r²SCAN single point, 2 runs (10 atoms): 8 s (49 k-points) and 16 s (169 k-points) on 4 vCPUs (Intel Xeon).", "r²SCAN single point with band energies (10 atoms, 100 k-points, bands at 59 k-points): 15 s on 16 vCPUs (AMD EPYC).", "r²SCAN single point with band energies (10 atoms, 100 k-points, bands at 26 k-points): 17 s on 4 vCPUs (Intel Xeon).", "r²SCAN+SOC single point with band energies (10 atoms, 49 k-points, with a search for the band edges over many further k-points): 57 s on 16 vCPUs (AMD EPYC).", "Together these used 22 vCPU-minutes."]}}